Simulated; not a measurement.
{"formula": "ZnMnSn2O6", "space_group": "R3", "property": "Mössbauer parameters", "of": {"nucleus": "119Sn"}, "method": {"name": "r²SCAN", "program": "dft", "known_error": "In our tests its isomer shifts missed 27 measured ones by 0.12 mm/s on average, and its splittings were typically a quarter off, and too large for tin(II)."}, "notes": ["Those differ slightly, which adds to the error of any difference between the runs, and can by itself fail a check.", "The parameters are for atoms at rest. Velocities are for the γ ray of 23.87 keV. They are calculated without the U, on the structure and in the magnetic order that r²SCAN+U gave. The splitting has the sign of eQVzz, for the excited level's tabulated quadrupole moment Q of −132 mb (Stone, IAEA, INDC(NDS)-0833, 2021). A site's number counts its element's sites in the structure's order.", "The hyperfine field rests on the calculated magnetic order, leaves out its orbital and dipolar parts, and isn't given as a value. At Sb in Pd₂MnSb it was 15% too large (Phys. Rev. C 13, OSTI 7362589).", "The isomer shift is against CaSnO₃ or SnO₂, from the density at the nucleus by a straight line that is fitted to the measured shifts of 27 sites. How well it ranks similar crystals hasn't been tested.", "Spin–orbit coupling is left out, which can move the gradients at and beside Sn. In our tests it moved some heavy elements' by next to nothing, and Bi's in Bi₂Se₃ by over half.", "The gradients are those of the magnetic state, whose order, uneven filling of the orbitals or slight distortion can give a site a gradient or an asymmetry that the structure's symmetry forbids.", "The remaining notes are on the crystal's structure and ground state.", "In our tests on oxides of divalent Mn or Ni, the gap in r²SCAN with a U was mostly too narrow, by up to 1.8 eV.", "r²SCAN+U can choose the wrong magnetic order, or give one to a crystal that really has none."], "structure": {"cell": {"a": 5.34, "c": 14.278}, "sites": [["Zn", "3a", 0, 0, 0], ["Mn", "3a", 0, 0, 0.2718], ["Sn", "3a", 0, 0, 0.4848], ["Sn", "3a", 0, 0, 0.786], ["O", "9b", 0.0058, 0.6978, 0.3885], ["O", "9b", 0.0453, 0.3595, 0.5493]], "relaxed_in": "r²SCAN+U (U = 1.7 eV on Mn)", "starting_structure": "a calculated one, made by putting other elements into a structure from the Materials Project or the Crystallography Open Database and relaxing it with the learned potential PET-OMat"}, "values": {"sites": {"Sn1": {"isomer_shift_mm_per_s": 0.25, "quadrupole_splitting_mm_per_s": -0.43, "Vzz_1e21_V_per_m2": 5.19, "asymmetry": 0.0, "Vzz_axis": "along c", "contact_hyperfine_field_T": null}, "Sn2": {"isomer_shift_mm_per_s": 0.25, "quadrupole_splitting_mm_per_s": -0.33, "Vzz_1e21_V_per_m2": 4.0, "asymmetry": 0.0, "Vzz_axis": "along c", "contact_hyperfine_field_T": null}}, "mean_isomer_shift_mm_per_s": 0.25}, "ground_state": {"method": "r²SCAN+U", "program": "dft", "energy_above_hull_meV_per_atom": 33, "magnetic_order": "antiferromagnetic"}, "notes_on_the_results": {"notes": ["At Sn1 the calculation gives a contact hyperfine field of size 3.0 T.", "At Sn2 the calculation gives a contact hyperfine field of size 7.8 T.", "By Löwdin's projections, Sn1's valence shell holds 0.85 s and 1.50 p electrons, of which the p orbital along the axis of Vzz holds 0.50 electrons, and the two across it 0.50 each on average; Sn2's valence shell holds 0.85 s and 1.50 p electrons, of which the p orbital along the axis of Vzz holds 0.50 electrons, and the two across it 0.50 each on average. These counts move charge from anions to cations, so they compare only between sites with like neighbours, and to about 0.03 electron. In our tests an imbalance of under 0.2 electron followed the gradient poorly. In a few test crystals an s electron was worth about +3.6 mm/s of shift, and a p electron −0.4."]}, "run_times": {"this_property": ["r²SCAN single point, 2 runs (20 atoms, spin-polarised): 9 s (36 k-points) and 31 s (168 k-points) on 16 vCPUs (AMD EPYC).", "r²SCAN single point with electric field gradients (20 atoms, 168 k-points, spin-polarised): 66 s on 16 vCPUs (AMD EPYC).", "r²SCAN single point (20 atoms, 168 k-points, spin-polarised): 2.5 min on 16 vCPUs (AMD EPYC).", "Together these used 68 vCPU-minutes."]}}